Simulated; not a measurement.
{"formula": "RbCd(CO3)F", "space_group": "P-6m2", "property": "band gap under pressure", "method": {"name": "r²SCAN, from cells of slightly less and more volume with the shape and atoms relaxed, at 0 K", "program": "dft", "known_error": "In our tests of r²SCAN on nine mostly stiff crystals without moments, the gap's dE/d ln V was on average 1.0 eV from the measured one and its dE/dP 7 meV per GPa, though a soft crystal's error per GPa can be many times that."}, "notes": ["The remaining notes are on the crystal's structure and ground state.", "The gap of an oxide of Zn, Cd, In or tetravalent Sn in r²SCAN is often half the real one."], "caution": "The crystal's structure or ground state is in some doubt; see the notes after the results.", "values": {"gap_slope_with_pressure_meV_per_GPa": 80.4, "gap_slope_with_log_volume_eV": -5.38, "least_direct_gap_slope_with_log_volume_eV": -5.39, "hydrostatic_bulk_modulus_GPa": 66.9}, "structure": {"cell": {"a": 5.086, "c": 4.561}, "sites": [["Rb", "1a", 0, 0, 0], ["Cd", "1d", "1/3", "2/3", 0.5], ["C", "1f", "2/3", "1/3", 0.5], ["O", "3k", 0.8122, 0.1878, 0.5], ["F", "1c", "1/3", "2/3", 0]], "relaxed_in": "r²SCAN", "starting_structure": "a calculated one from the Materials Cloud three-dimensional crystals database, as copied in the data set Massive Atomic Diversity"}, "ground_state": {"method": "r²SCAN", "program": "dft", "energy_above_hull_meV_per_atom": 43, "band_gap_eV": 2.43, "magnetic_order": "none"}, "notes_on_the_results": {"notes": ["With 2% less and more volume (steps of 0.02 in ln V), and the shape and atoms relaxed, the pressure changes by +1.40 and −1.27 GPa, which is a bulk modulus of 66.9 GPa. Each 1% of volume changes a by 0.33% and c by 0.34%.", "The r²SCAN gap changes by +108 meV when squeezed and by −107 meV when stretched, so dE/d ln V is −5.38 eV and dE/dP is 80.4 meV per GPa.", "The gap stays direct, so the least direct gap has nearly the same slope.", "The remaining notes are on the crystal's structure and ground state.", "The crystal lies 43 meV per atom above another structure of this formula, a measured one (COD 4003214) in space group P-6c2."]}, "run_times": {"this_property": ["r²SCAN relaxation in a fixed cell, 5 runs (7 atoms, 8×8×8 k-mesh): from 10 s (1 step) to 22 s (3 steps) on 4 vCPUs (AMD EPYC), summing to 72 s.", "r²SCAN single point with band energies, 3 runs (7 atoms, 5×5×5 k-mesh, bands at 40 k-points): 6 to 9 s each on 4 vCPUs (AMD EPYC), summing to 23 s.", "Together these used 6.3 vCPU-minutes."]}}